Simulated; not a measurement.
{"formula": "Ca4SbAsBr2", "space_group": "P2/m", "property": "effective masses", "method": {"name": "r²SCAN+rVV10 without spin–orbit coupling or phonons, as the bare bands' conductivity masses, averaged over each edge's carriers at 300 K", "program": "The DFT code and BoltzTraP2 26.3.1", "known_error": "In our tests against HSE06 with spin–orbit coupling, r²SCAN's mean masses were 8% off for the electrons of 12 semiconductors and 13% off for the holes of nine, which were mostly too light."}, "notes": ["A carrier's mass is the harmonic mean over directions.", "The distance to the next band is the least at one k-point, among the states within 0.1 eV of the edge.", "Spin–orbit coupling on its heavy atoms can change the masses markedly.", "The remaining notes are on the crystal's structure and ground state.", "The gap in r²SCAN+rVV10 is typically 20 to 30% too narrow, by our tests."], "structure": {"cell": {"a": 7.469, "b": 4.408, "c": 7.659, "beta": 110.04}, "sites": [["Ca", "2m", 0.2142, 0, 0.7285], ["Ca", "2n", 0.2185, 0.5, 0.2513], ["Sb", "1a", 0, 0, 0], ["As", "1f", 0, 0.5, 0.5], ["Br", "1e", 0.5, 0.5, 0], ["Br", "1g", 0.5, 0, 0.5]], "relaxed_in": "r²SCAN+rVV10", "starting_structure": "a calculated one from the Alexandria database"}, "values": {"electron_mass_mₑ": 0.46, "electron_masses_by_direction_mₑ": {"along b": 0.39, "at 4° from [101]": 0.47, "at 6° from [10−1]": 0.56}, "electron_density_of_states_mass_mₑ": 0.78, "effective_density_of_conduction_states_at_300_K_per_cm3": 1.7e+19, "conduction_bottom_at": "Γ", "distance_to_the_next_conduction_band_eV": 0.01, "hole_mass_mₑ": 0.79, "hole_masses_by_direction_mₑ": {"along b": 0.31, "at 16° from the normal to the bc plane": 3.5, "at 16° from c": 4.7}, "hole_density_of_states_mass_mₑ": 1.4, "effective_density_of_valence_states_at_300_K_per_cm3": 3.9e+19, "valence_top_at": "Γ", "distance_to_the_next_valence_band_eV": 0.14}, "ground_state": {"method": "r²SCAN+rVV10", "program": "dft", "energy_above_hull_meV_per_atom": 53, "magnetic_order": "none"}, "run_times": {"this_property": ["r²SCAN+rVV10 single point with band energies, 5 runs (8 atoms, 45 k-points): from 6 s (bands at 72 k-points) to 11 s (bands at 320 k-points) on 16 vCPUs (Intel Xeon), summing to 43 s.", "r²SCAN+rVV10 single point with band energies (8 atoms, 45 k-points, bands at 20 k-points): 7 s on 4 vCPUs (Intel Xeon).", "BoltzTraP2, band interpolation and Boltzmann transport (8 atoms, 4 bands, 595 irreducible k-points): 22 s on 4 vCPUs (AMD EPYC).", "Together these used 13 vCPU-minutes."]}}